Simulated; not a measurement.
{"formula": "CrPN3", "space_group": "Amm2", "property": "relaxed structure and formation energy", "method": {"name": "r²SCAN", "program": "dft", "known_error": "On magnetic metals in our tests, it missed measured formation enthalpies by 0.08 eV per atom and volumes by 2% on average. Its competing phases and elements may have used any of our builds. Put on one zero, their energies agreed within 0.13 meV per atom in nine of ten, but about one magnetic run in fifty ended in another state."}, "notes": ["A learned potential took the relaxation's first steps, and DFT finished it. No distortion of lower symmetry was looked for, except any that an order of spins or orbitals brings, so the crystal may be unstable against one.", "The hull is built from a list of measured and predicted phases of these elements, in the same method. Most of those were relaxed by a learned potential and then loosely by DFT, which in a few left the potential's cell as it was.", "In our tests the cohesive energies of 22 transition metals missed by 0.4 eV per atom on average, and a compound carries its elements' errors in proportion.", "A label such as N1 counts that element's sites, in the structure's order.", "Our list of phases has no other structure of this formula, so none was compared.", "r²SCAN can give a metal moments that are too large, or that the real one lacks, and can choose the wrong order."], "caution": "Some of these results are doubtful; see the notes after them.", "structure": {"cell": {"a": 2.742, "b": 5.22, "c": 8.365}, "sites": [["Cr", "2a", 0, 0, 0], ["P", "2b", 0.5, 0, 0.3422], ["N", "2a", 0, 0, 0.227], ["N", "4e", 0.5, 0.2407, 0.9447]], "relaxed_in": "r²SCAN", "before_relaxation": {"source": "a calculated one from the Alexandria database", "space_group": "Amm2", "cell": {"a": 2.679, "b": 5.162, "c": 8.738}, "sites": [["Cr", "2a", 0, 0, 0], ["P", "2b", 0.5, 0, 0.3333], ["N", "2a", 0, 0, 0.2205], ["N", "4e", 0.5, 0.2373, 0.9355]]}}, "values": {"formation_energy_eV_per_atom": -0.413, "energy_above_hull_meV_per_atom": 157, "cohesive_energy_eV_per_atom": 4.66, "band_gap_eV": 0.0, "states_at_fermi_level_per_eV_per_atom": 0.22, "unenhanced_sommerfeld_coefficient_mJ_per_K2_per_mol_of_atoms": 0.53, "density_g_per_cm3": 3.47, "volume_Å3_per_atom": 11.97, "magnetic_order": "antiferromagnetic", "kind_of_order_is_decided_in_this_method": true, "net_moment_μB_per_formula_unit": 0.0, "dimensions_of_bonding": 3, "is_polar": true, "nearest_neighbours_Å": {"P–N": 1.6, "Cr–N": 1.9}, "neighbours": {"Cr": "5 N (1 at 1.90 and 4 at 1.92 Å) [CrN₅ square pyramid]", "P": "4 N (2 at 1.60 and 2 at 1.68 Å)", "N1": "2 P at 1.68 Å (110° apart) and 1 Cr at 1.90 Å", "N2": "1 P at 1.60 Å and 2 Cr at 1.92 Å"}, "shortest_distances_of_other_pairs_Å": {"Cr–Cr": 2.74}, "lowest_mixture_of_other_formulas": [{"formula": "P3N5", "space_group": "C2/c", "share_of_atoms": 0.533, "formation_energy_eV_per_atom": -0.421, "structure_is_from": "the Materials Project"}, {"formula": "CrN", "space_group": "Fm-3m", "share_of_atoms": 0.4, "formation_energy_eV_per_atom": -0.862, "structure_is_from": "the Materials Project"}, {"formula": "N2", "space_group": "Pa-3", "share_of_atoms": 0.067, "formation_energy_eV_per_atom": -0.016, "structure_is_from": "the Materials Project"}], "energy_above_that_mixture_meV_per_atom": 157}, "notes_on_the_results": {"notes": ["The states at the Fermi level are averaged over about 0.1 eV. Its bands overlap so little that this average may be what gives it most of them, so they and the Sommerfeld coefficient are only rough.", "Through its 5 N, Cr shares edges with 2 Cr, and corners with 6 P. Through its 4 N, P shares corners with 6 Cr and 2 P (P–N–P 110°).", "The formation energy is relative to antiferromagnetic bcc Cr, black P (measured enthalpies usually start from red P or else from white P, which lies higher) and N₂ molecules.", "Against the structure on which the magnetic orders were first compared, the lowest one's relaxation strains the crystal by up to 1.5% and shifts atoms by up to 0.05 Å.", "It has no gap, as the valence and conduction bands overlap, by at least 0.13 eV."]}, "run_times": {"relaxation_and_ground_state": ["The learned potential PET-OMat, first guess at the structure, which DFT may not use (5 atoms): 13 s on 4 vCPUs (AMD EPYC).", "r²SCAN single point, 15 runs: from 4 s (5 atoms, 540 k-points, light settings) to 25 s (5 atoms, 1,500 k-points, spin-polarised) on 4 vCPUs (AMD EPYC), summing to 2.4 min.", "r²SCAN single point, 7 runs (spin-polarised): from 9 s (10 atoms, 270 k-points, light settings) to 30 s (10 atoms, 720 k-points) on 16 vCPUs (Intel Xeon), summing to 1.8 min.", "r²SCAN relaxation, 3 runs (spin-polarised, 7 steps): from 10 s (5 atoms, 600 k-points) to 19 s (10 atoms, 384 k-points) on 16 vCPUs (Intel Xeon), summing to 42 s.", "r²SCAN relaxation (5 atoms, 600 k-points, 7 steps): 9 s on 4 vCPUs (AMD EPYC).", "r²SCAN single point with band energies, 4 runs (10 atoms, 720 k-points, spin-polarised): from 20 s (bands at 11 k-points) to 40 s (bands at 996 k-points) on 16 vCPUs (Intel Xeon), summing to 1.9 min.", "Together these used 81 vCPU-minutes."]}}